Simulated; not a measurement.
{"formula": "Y3Au4Si4", "space_group": "Immm", "property": "Mössbauer parameters", "of": {"nucleus": "197Au"}, "method": {"name": "r²SCAN", "program": "dft", "known_error": "Those of linear gold(I) were 11 to 38% too small, and those of square-planar gold(III) up to 1.9 mm/s off, most of all where the measured one is near zero."}, "notes": ["Spin–orbit coupling is left out, which can move the gradients at and beside Au. In our tests it moved some heavy elements' by next to nothing, and Bi's in Bi₂Se₃ by over half.", "The line was fitted to shifts from −1.47 to +2.45 mm/s, so one outside that range may be further off."], "structure": {"cell": {"a": 4.135, "b": 4.212, "c": 24.839}, "sites": [["Y", "2a", 0, 0, 0], ["Y", "4j", 0.5, 0, 0.3529], ["Au", "4i", 0, 0, 0.2523], ["Au", "4j", 0.5, 0, 0.094], ["Si", "4i", 0, 0, 0.4529], ["Si", "4j", 0.5, 0, 0.1903]], "relaxed_in": "r²SCAN", "starting_structure": "a calculated one from the Open Quantum Materials Database"}, "values": {"sites": {"Au1": {"isomer_shift_mm_per_s": null, "quadrupole_splitting_mm_per_s": -1.41, "Vzz_1e21_V_per_m2": -13.3, "asymmetry": 0.01, "Vzz_axis": "along c"}, "Au2": {"isomer_shift_mm_per_s": null, "quadrupole_splitting_mm_per_s": 2.34, "Vzz_1e21_V_per_m2": 22.0, "asymmetry": 0.17, "Vzz_axis": "along a"}}}, "ground_state": {"method": "r²SCAN", "program": "dft", "energy_above_hull_meV_per_atom": 0, "magnetic_order": "none"}, "notes_on_the_results": {"notes": ["The parameters are for atoms at rest. Velocities are for the γ ray of 77.3 keV. The splitting has the sign of eQVzz, for the ground level's tabulated quadrupole moment Q of +547 mb (Stone, IAEA, INDC(NDS)-0833, 2021). A site's number counts its element's sites in the structure's order.", "At Au1 the isomer shift comes out as +2.18 mm/s.", "At Au2 the isomer shift comes out as +4.55 mm/s.", "By Löwdin's projections in the DFT code, Au1's d orbitals hold 9.58 electrons, and dxy + dx²−y² − (dxz + dyz)/2 − dz² is +0.05, with z along the axis of Vzz; Au2's d orbitals hold 9.50 electrons, and dxy + dx²−y² − (dxz + dyz)/2 − dz² is −0.09, with z along the axis of Vzz. These counts move charge from anions to cations, so they compare only between sites with like neighbours, and to about 0.03 electron. A positive imbalance makes Vzz more positive, but uneven p orbitals, which aren't counted, often outweigh it.", "The isomer shift is against a source in Pt, from the density at the nucleus by a straight line that is fitted to the measured shifts of 12 sites. It misses those by nearly a fifth of their range, so the shift isn't given as a value."]}, "run_times": {"this_property": ["r²SCAN single point with electric field gradients (11 atoms, 880 k-points): 1.7 min on 4 vCPUs (Intel Xeon).", "r²SCAN single point with electric field gradients on a coarser k-mesh as a check (11 atoms, 400 k-points): 1.8 min on 4 vCPUs (Intel Xeon).", "r²SCAN single point (11 atoms, 400 k-points): 32 s on 4 vCPUs (AMD EPYC).", "Together these used 16 vCPU-minutes."]}}